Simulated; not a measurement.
{"formula": "AgF", "space_group": "P6_3/mmc", "property": "band gap", "method": {"name": "HSE06, without phonons or spin–orbit coupling, but for the values that name the coupling", "program": "dft", "known_error": "In our tests on 80 compounds of Cu or Ag, HSE06 missed the measured gap by 0.35 eV on average, and was usually too narrow."}, "notes": ["The remaining notes are on the crystal's structure and ground state.", "A crystal with this formula and space group has been made, but this one began from another, predicted structure, and needn't have the same arrangement of atoms."], "caution": "The crystal's structure or ground state is in some doubt; see the notes after the results.", "values": {"band_gap_eV": 1.7, "gap_type": "indirect", "valence_top_at": "H", "conduction_bottom_at": "Γ", "least_direct_gap_eV": 2.15, "least_direct_gap_at": "Γ", "band_gap_with_spin_orbit_eV": 1.66}, "measured": ["Measured on AgF (phase not stated): band gap 2.8 eV (single crystal, indirect).", "Measured on AgF (Fm-3m): band gap 2.8 eV (4.8 K).", "Measured on AgF (Fm-3m): smallest direct gap 4.63 eV (single crystal, direct transition at zone centre)."], "structure": {"cell": {"a": 4.117, "c": 4.861}, "sites": [["Ag", "2c", "1/3", "2/3", 0.25], ["F", "2d", "1/3", "2/3", 0.75]], "relaxed_in": "r²SCAN", "starting_structure": "a calculated one from the Alexandria database"}, "ground_state": {"method": "r²SCAN", "program": "dft", "energy_above_hull_meV_per_atom": 98, "band_gap_eV": 0.23, "magnetic_order": "none"}, "notes_on_the_results": {"notes": ["The gap with spin–orbit coupling is HSE06's, less the 0.04 eV that the coupling takes from the gap in r²SCAN on this structure.", "The remaining notes are on the crystal's structure and ground state.", "The crystal lies 98 meV per atom above another structure of this formula, one from our own calculations in space group P6_3/mmc too but with its atoms arranged differently.", "Another structure of this formula, a measured one (COD 9008598) in space group Fm-3m, lies 78 meV per atom below the crystal."]}, "run_times": {"this_property": ["HSE06 single point with band energies (4 atoms, 294 k-points, bands at 2 k-points): 7 s on 16 vCPUs (AMD EPYC).", "r²SCAN+SOC single point with band energies (4 atoms, 294 k-points, with a search for the band edges over many further k-points): 12 s on 4 vCPUs (Intel Xeon).", "Together these used 2.7 vCPU-minutes.", "Of these, the runs added for a study of the band edges with spin–orbit coupling (methods run: r²SCAN+SOC) used 48 vCPU-seconds.", "A calculation may also rest on runs that weren't added for it."]}}